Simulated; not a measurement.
{"material": "amorphous Hf₇₁Zr₁₁Lu₁₀Al₈ oxide", "nominal_atomic_percent": {"Al": 2.75, "Hf": 24.4, "Lu": 3.44, "O": 65.64, "Zr": 3.78}, "how_its_cells_were_made": "The learned potential PET-MAD-S 1.6 cooled 6 melts of about 99 atoms (starting temperature 4100 to 4500 K) at 90 to 99 K/ps, with its pressure corrected to DFT's, to 45% of their starting temperature, and then to 300 K in a few ps. VASP, in r²SCAN+rVV10 without spin, then relaxed each glass's atoms and volume at 0 K. Springs kept the hot anions from pairing. So fast a quench leaves more disorder than a real glass has, and the composition may really crystallise or unmix.", "cell": "Number 2 of 6. One cell's values scatter about the glass's.", "atoms_in_the_cell": {"Al": 2, "Hf": 25, "Lu": 4, "O": 67, "Zr": 4}, "structure": {"method": "A learned potential's quench, last relaxed in r²SCAN+rVV10 by our DFT code.", "cubic_cell_side_angstrom": 10.889, "positions_angstrom": {"Al": [[0.24, 1.3, 4.08], [4.99, 9.43, 3.82]], "Hf": [[6.96, 4.7, 6.75], [3.29, 10.8, 9.99], [9.01, 9.39, 5.94], [5.92, 7.51, 6.28], [9.94, 4.56, 3.73], [10.78, 10.86, 0.9], [8.56, 8.45, 0.14], [1.52, 7.85, 0.86], [5.16, 1.46, 5.47], [4.65, 3.78, 2.5], [0.51, 7.06, 6.3], [8.97, 2.63, 1.41], [3.16, 8.14, 8.4], [2.93, 7.01, 3.66], [1.46, 2.81, 1.14], [7.1, 6.62, 3.3], [5.32, 2.11, 8.47], [9.74, 1.16, 8.78], [3.37, 5.41, 10.76], [8.11, 10.73, 3.16], [5.79, 0.48, 1.06], [10.29, 4.05, 6.88], [8.73, 6.84, 8.29], [8.38, 2.22, 5.23], [1.19, 10.41, 6.91]], "Lu": [[10.56, 5.02, 10.14], [6.64, 10.11, 8.7], [10.26, 8.19, 3.06], [2.82, 0.07, 2.69]], "O": [[0.97, 1.11, 8.16], [2.37, 6.5, 5.51], [7.13, 6.17, 5.28], [8.66, 6.38, 10.29], [7.09, 9.17, 6.62], [3.17, 6.22, 8.95], [2.86, 4.13, 1.63], [9.38, 2.16, 6.98], [6.87, 1.06, 4.4], [9.09, 6.29, 3.11], [10.06, 10.42, 7.36], [4.3, 10.89, 4.47], [1.06, 9.64, 2.07], [3.93, 2.78, 7.02], [9.9, 10.37, 10.15], [1.31, 0.33, 5.11], [8.65, 4.25, 5.52], [6.78, 6.55, 7.9], [5.48, 0.55, 7.26], [5.56, 7.83, 4.22], [2.89, 10.32, 8.07], [1.59, 3.99, 6.76], [5.37, 0.71, 10.0], [3.52, 7.05, 1.27], [10.7, 3.92, 1.83], [4.32, 2.99, 4.44], [1.36, 6.07, 0.04], [8.28, 3.9, 0.1], [1.9, 0.8, 0.47], [6.64, 2.75, 6.32], [1.55, 1.81, 2.9], [4.12, 10.09, 0.97], [10.85, 5.41, 5.28], [9.29, 0.34, 4.83], [3.4, 8.9, 3.29], [7.6, 1.17, 1.52], [6.79, 9.65, 0.05], [4.56, 1.74, 2.0], [9.35, 7.51, 6.53], [6.17, 10.03, 2.64], [3.78, 5.24, 3.74], [6.26, 4.99, 2.66], [4.97, 5.41, 6.4], [7.78, 1.04, 8.89], [10.72, 3.3, 8.78], [8.28, 8.64, 9.04], [8.33, 8.87, 4.05], [8.58, 4.76, 7.99], [10.76, 5.99, 8.09], [3.47, 1.89, 9.34], [5.37, 6.52, 10.42], [8.47, 3.2, 3.27], [1.9, 3.79, 10.2], [10.0, 1.0, 2.58], [5.1, 4.14, 0.36], [1.18, 6.97, 2.83], [1.34, 8.42, 7.51], [0.07, 8.69, 5.11], [10.44, 1.91, 0.12], [9.15, 9.69, 1.74], [4.71, 9.03, 9.5], [6.13, 3.96, 8.68], [2.16, 8.98, 10.24], [4.2, 8.23, 6.75], [10.41, 7.84, 0.76], [7.05, 7.55, 1.42], [10.56, 2.81, 4.78]], "Zr": [[6.7, 4.99, 10.28], [1.96, 2.83, 8.38], [3.43, 4.48, 5.7], [5.26, 8.24, 0.5]]}}, "density": {"method": "The volume that VASP's r²SCAN+rVV10 gave after the learned potential's quench.", "known_error": "It was 4% from the measured density (root mean square) in 45 oxide glasses and dense films.", "g_per_cm3": 8.56}, "thermal_conductivity": {"method": "Calculated by the harmonic theory of Allen and Feldman, in r²SCAN+rVV10 without spin, by our plane-wave PAW DFT code. That relaxed the cell's atoms again at its volume, to 0.003 eV/Å, and found its force constants by perturbation theory, at 500 eV and Γ. They were interpolated to 4×4×4 wavevectors, with the long-ranged forces of the Born charges. A mode's diffusivity sums its couplings to the others by the heat flux, and we gave that sum's delta function a Gaussian's standard deviation of 1.1 meV, which is four spacings of the lower half of the modes. The modes have Bose–Einstein statistics, and the structure is frozen at every temperature. Anharmonicity, the long free paths of sound waves, any electrons' heat and a film's interfaces are left out.", "known_error": "It usually reads low, and it failed its check on films. For about 55 bulk oxide glasses at room temperature, it gave a median 0.8 of the measured value, and 0.65 to 1.1 for eight in ten. About a quarter of those were measured as diffusivities, which we multiplied by our own heat capacities. For 19 oxide and nitride films the median was 0.8 too, but that range was 0.5 to 1.6, and it predicted the changes between one laboratory's films no better than assuming none. In–Zn and In–Ga–Zn oxides read 0.45 to 0.75, and no oxide of Hf or Zr could be checked. Other temperatures are nearly unchecked, and the cold values can be much lower still, as Si₃N₄'s was at 100 K.", "at_300_k_w_per_m_k": 0.786, "along_x_y_and_z_at_300_k_w_per_m_k": [0.785, 0.809, 0.764], "by_temperature_w_per_m_k": {"100 K": 0.377, "150 K": 0.524, "200 K": 0.639, "250 K": 0.724, "300 K": 0.786, "400 K": 0.864, "500 K": 0.909, "600 K": 0.935}}, "dielectric_response": {"method": "Perturbation theory in r²SCAN+rVV10 by our DFT code, on a shifted 2×2×2 mesh, with the ions' part from the harmonic modes at Γ. One soft mode can dominate that part in a cell.", "known_error": "These weren't themselves checked against measurements. In 356 oxide cells both constants were a median 2% above those of a method in VASP, whose static constant erred by about 25% against measured oxides. That one was 1.6 to 1.8 times too high for five of nine films with much La or Zr, and only 0.4 to 0.6 of the four highest measured constants, those of Nb₂O₅, SrTa₂O₆, LaLuO₃ and a bismuth borate.", "electronic_dielectric_constant": 4.22, "static_dielectric_constant": 19.3, "mean_born_charges_e": {"Al": 3.06, "Hf": 4.9, "Lu": 3.89, "O": -2.45, "Zr": 4.97}}, "run_times": ["r²SCAN+rVV10 relaxation, perturbation theory with a field and Allen–Feldman sums in our DFT code (102 atoms): 859 s on 16 vCPUs (AMD EPYC)."]}